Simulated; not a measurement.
{"formula": "MgInGaO4", "space_group": "Imma", "property": "electric field gradients and quadrupole couplings", "method": {"name": "r²SCAN", "program": "dft", "known_error": "In our tests on 74 crystals, 83 quadrupole couplings of various elements lay typically 10% from the measured ones, and within 25% four times in five, though small ones can be far off."}, "notes": ["The gradients are for atoms at rest. Vzz is the tensor's principal value of largest size. A coupling is the size of eQVzz/h, for the isotope's tabulated quadrupole moment Q (Stone, IAEA, INDC(NDS)-0833, 2021). A site's number counts its element's sites in the structure's order.", "Spin–orbit coupling is left out, which can move the gradients at and beside In. In our tests it moved some heavy elements' by next to nothing, and Bi's in Bi₂Se₃ by over half.", "The remaining notes are on the crystal's structure and ground state.", "The gap in r²SCAN is typically 20 to 30% too narrow, by our tests."], "caution": "Some of these results are doubtful; see the notes after them.", "values": {"sites": {"Mg": {"Vzz_1e21_V_per_m2": 0.77, "asymmetry": 0.3, "isotope": "25Mg", "quadrupole_coupling_size_MHz": 3.69, "highest_NQR_line_MHz": 1.09}, "In": {"Vzz_1e21_V_per_m2": -2.84, "asymmetry": 0.98, "isotope": "115In", "quadrupole_coupling_size_MHz": 53.0, "highest_NQR_line_MHz": 8.11}, "Ga": {"Vzz_1e21_V_per_m2": -1.74, "asymmetry": 0.86, "Vzz_axis": "along b", "isotope": "69Ga", "quadrupole_coupling_size_MHz": 7.18, "highest_NQR_line_MHz": 4.0}, "O1": {"Vzz_1e21_V_per_m2": 8.13, "asymmetry": 0.47, "isotope": "17O", "quadrupole_coupling_size_MHz": 5.04, "highest_NQR_line_MHz": 1.45}, "O2": {"Vzz_1e21_V_per_m2": 7.02, "asymmetry": 0.46, "isotope": "17O", "quadrupole_coupling_size_MHz": 4.35, "highest_NQR_line_MHz": 1.26}}}, "structure": {"cell": {"a": 6.024, "b": 6.141, "c": 8.542}, "sites": [["Mg", "4c", 0.25, 0.25, 0.25], ["In", "4a", 0, 0, 0], ["Ga", "4e", 0, 0.25, 0.6297], ["O", "8h", 0, 0.0083, 0.2512], ["O", "8i", 0.2487, 0.25, 0.4946]], "relaxed_in": "r²SCAN", "starting_structure": "a calculated one from the Alexandria database"}, "ground_state": {"method": "r²SCAN", "program": "dft", "energy_above_hull_meV_per_atom": 41, "magnetic_order": "none"}, "notes_on_the_results": {"notes": ["By Löwdin's projections, Ga's p orbital along the axis of Vzz holds 0.42 electrons, and the two across it 0.41 each on average. These counts move charge from anions to cations, so they compare only between sites with like neighbours, and to about 0.03 electron. In our tests an imbalance of under 0.2 electron followed the gradient poorly.", "Where the asymmetry is near 1, Vzz's sign and axis say little."]}, "run_times": {"this_property": ["r²SCAN single point with electric field gradients (14 atoms, 6×6×6 k-mesh): 9 s on 4 vCPUs (AMD EPYC).", "r²SCAN single point (14 atoms, 6×6×6 k-mesh): 15 s on 4 vCPUs (AMD EPYC).", "Together these used 96 vCPU-seconds."]}}